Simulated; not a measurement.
{"step": "Si–Si + a free H atom → Si• + H–Si, or a bridge of H", "site": "a vacancy of O", "place": "3.5 Å into the amorphous SiO₂ from interface 1, the Si face, (0001), of 4H-SiC under SiO₂", "stack": "SiO₂ on the polar faces of 4H-SiC", "series": ["the reactions of one O vacancy (at O232, a vacancy of O) in a stack of SiO₂ on the polar faces of 4H-SiC, by the reagent", "the step Si–Si + a free H atom → Si• + H–Si, or a bridge of H, at the O vacancy of amorphous SiO₂ in a stack of SiO₂ on the polar faces of 4H-SiC, by its depth at interface 1, the Si face, (0001), of 4H-SiC under SiO₂"], "model": "The clean cell has 282 atoms and is 11.1 × 11.1 Å in the plane. It repeats 15 Å of 4H-SiC and 11 Å of amorphous SiO₂, with no vacuum. In the plane the 4H-SiC has r²SCAN's lattice constant (a = 3.078 Å). The film is one small, fully bonded network of about 2.2 g/cm³, which stands in for the glass. Interface 1 has 11 Si–O bonds to the film, with one C adatom on three Si. Interface 2 has eight C–Si and three C–O bonds to the film. The cell is one of 48 networks that were annealed by switching bonds under a model of springs, with eight H atoms on chosen sorts of site. The learned potential PET-MAD relaxed the lowest, and r²SCAN chose among eight for a low energy, a clean gap, a small field in the channel and a usual density. The cell was aged until 47 anneals and pushes with PET-MAD proposed nothing that r²SCAN put 0.01 eV lower. r²SCAN then relaxed its atoms and its period. A real interface has many local structures, and this is only one.", "method": "Plane-wave PAW DFT in our DFT code, with waves that fade out about a cutoff of 510 eV and end at 561, the one k-point (¼, ¼, ¼) and 0.01 eV of Gaussian smearing. A model of springs sketched routes for this step, with its possible partners and the sides from which they meet. A learned potential followed those, and proposed 3 routes. The meta-GGA r²SCAN took a single point at each one's top, and relaxed the ends of each, with all atoms free in a fixed lattice. It ran a climbing-image nudged elastic band of five inner images on 1 of them. The screened hybrid HSE06 then relaxed that route's ends and band again. The values in the double range-separated hybrid HISS and the long-range corrected hybrid LC-ωPBE are single points on HSE06's structures. The values in r²SCAN+rVV10 and the GGA RPBE are single points on r²SCAN's structures. The periodic images of each stage's fitted dipole are removed by this study's own model of layered dielectrics. Every functional's start, top and end were solved with a search for lower electronic states. This is one step at one site of one model, and another mechanism can be lower. The energies have no vibrations, tunnelling or temperature.", "known_errors": "Against 10 measured activation energies of H₂'s reaction with dangling bonds and of the H's loss, with zero-point terms, HSE06 was 0.35 eV off on average (16% of their size). That missed our marks, but beat predicting no change between like cases. The others' mean misses were: HISS 0.36 eV (17%), r²SCAN 0.39 eV (18%). At the Si and Ge of a channel, its barriers counted from H₂ in the gas were on average 0.33 eV too low (21%), and its energies to free an H atom 0.48 eV too high (18%). Some of the measured barriers count from H₂ dissolved in the oxide, which could move that first error by 0.1 eV (6%) either way. Those are all in Si, SiGe, SiC or SiO₂, and no other material's, passivant's or step's energy was checked. In 162 cases drawn at random, a wider search from another seed found a top over 0.1 eV lower in r²SCAN for 11, by up to 1.05 eV (65% of its barrier). In 124 cases, VASP's r²SCAN barrier on the same structures differed by 0.01 eV on average (0.9%). A site alone was relaxed once from the clean stack's structure, with no search for lower forms. ", "notes": ["In HSE06 and r²SCAN the start lies under 0.03 eV below the top, and so is hardly a minimum.", "In r²SCAN another route's start, with the reactants placed otherwise, lies 0.30 eV under this one's, so the barrier from there is that much higher.", "In r²SCAN another route's end, with the products placed otherwise, lies 0.11 eV under this one's, so the barrier from there is that much higher."], "conventions": "The reaction energy is the end's less the start's. Each is this route's own local minimum, with the reactants or the products side by side, and their lowest form can lie well under it. Atoms keep their numbers in the clean stack, but for added ones and the site's own H, which follow those, and z runs across the layers. Each near atom is given in one periodic image, so a bond may cross the cell's edge. An IAO charge is an atom's charge in our DFT code's intrinsic atomic orbitals.", "bonds_in_HSE06": {"broken": ["Si199–Si215"], "formed": ["Si199–H283"]}, "barrier_eV": {"HSE06": 0.02, "HISS": 0.02, "LC-ωPBE": 0.01, "r²SCAN": 0.01, "r²SCAN+rVV10": 0.0, "RPBE": 0.01}, "reverse_barrier_eV": {"HSE06": 2.09, "HISS": 2.24, "LC-ωPBE": 2.15, "r²SCAN": 2.04, "r²SCAN+rVV10": 1.99, "RPBE": 1.88}, "reaction_energy_eV": {"HSE06": -2.07, "HISS": -2.22, "LC-ωPBE": -2.13, "r²SCAN": -2.03, "r²SCAN+rVV10": -1.99, "RPBE": -1.87}, "eV over the neutral site alone and a free H atom": {"start": {"HSE06": 0.42, "HISS": 0.41, "LC-ωPBE": 0.42, "r²SCAN": 0.23, "r²SCAN+rVV10": 0.16, "RPBE": 0.6}, "top": {"HSE06": 0.44, "HISS": 0.42, "LC-ωPBE": 0.43, "r²SCAN": 0.24, "r²SCAN+rVV10": 0.16, "RPBE": 0.62}, "end": {"HSE06": -1.65, "HISS": -1.82, "LC-ωPBE": -1.72, "r²SCAN": -1.8, "r²SCAN+rVV10": -1.83, "RPBE": -1.27}}, "agreement_of_the_functionals": {"spread_of_the_barrier": "0.02 eV, where HSE06's barrier is 0.02 eV", "all_give_the_reaction_energy_one_sign": true}, "paths": {"HSE06": {"distance_along_it_angstrom": [0.0, 0.92, 1.64, 2.25, 3.01, 3.62, 4.28], "uncorrected_energy_eV": [0.0, 0.02, -0.09, -1.0, -1.87, -2.03, -2.07], "lengths_angstrom": {"Si199–Si215": [2.49, 2.49, 2.5, 2.64, 3.01, 3.18, 3.25], "Si199–H283": [3.36, 2.8, 2.23, 1.62, 1.46, 1.46, 1.46]}}, "r²SCAN": {"distance_along_it_angstrom": [0.0, 0.75, 1.49, 2.09, 2.86, 3.42, 4.14], "uncorrected_energy_eV": [0.0, 0.01, -0.1, -0.91, -1.83, -1.97, -2.03], "lengths_angstrom": {"Si199–Si215": [2.49, 2.49, 2.5, 2.62, 3.0, 3.16, 3.23], "Si199–H283": [3.29, 2.86, 2.27, 1.66, 1.46, 1.46, 1.46]}}}, "hydrogen's_vibrations_in_r²SCAN": {"moving_atoms_with_all_others_held": ["H283"], "harmonic_modes_per_cm": {"start": [209, 531, 737], "top": ["97i", 527, 723], "end": [831, 884, 2288]}, "zero_point_energy_to_add_eV": {"barrier": {"H": -0.014, "D": -0.01}, "reverse_barrier": {"H": -0.171, "D": -0.121}, "reaction_energy": {"H": 0.157, "D": 0.111}}}, "rates": {"about": "Estimates as (kT/h) exp(−barrier/kT), with any zero-point term above, and with no entropy or tunnelling. They are for atoms that already lie as at that end, so the supply of a reactant isn't in them. A barrier under 0.15 eV has none, nor has a path with no top between its ends, or an end that is held or that lies over a dip. The isotope ratio is from the harmonic partition functions of the modes above. An error of 0.1 eV is a factor of 18 at 125 °C, and of 6 at 400 °C.", "reverse at 125 °C": {"log10_per_second": {"HSE06": -11.4, "HISS": -13.3, "LC-ωPBE": -12.1, "r²SCAN": -10.7, "r²SCAN+rVV10": -10.1, "RPBE": -8.7}, "spread_in_decades": 4.6, "rate_over_that_with_D_for_every_moving_H": 3.9}, "reverse at 400 °C": {"log10_per_second": {"HSE06": -1.2, "HISS": -2.3, "LC-ωPBE": -1.7, "r²SCAN": -0.8, "r²SCAN+rVV10": -0.5, "RPBE": 0.4}, "spread_in_decades": 2.7, "rate_over_that_with_D_for_every_moving_H": 2.2}}, "electrons_in_HSE06": {"gap of 4H-SiC, eV": 3.13, "start": {"iao_charges": {"H283": 0.02, "Si199": 1.38, "Si215": 1.39}, "hirshfeld_spins": {"H283": 0.63}, "localised orbitals over the valence edge of 4H-SiC": [{"eV": -1.22, "spin": "up", "filling": 1.0, "largest_shares": {"Si199": 0.18, "Si215": 0.17, "O272": 0.09, "O278": 0.07}}, {"eV": -1.21, "spin": "down", "filling": 1.0, "largest_shares": {"Si199": 0.17, "Si215": 0.16, "O272": 0.08, "O278": 0.07}}, {"eV": 4.16, "spin": "down", "filling": 0.0, "largest_shares": {"H283": 0.24}}]}, "top": {"iao_charges": {"H283": 0.0, "Si199": 1.37, "Si215": 1.39}, "hirshfeld_spins": {"H283": 0.64}, "localised orbitals over the valence edge of 4H-SiC": [{"eV": -1.2, "spin": "down", "filling": 1.0, "largest_shares": {"Si199": 0.14, "Si215": 0.14, "O272": 0.07, "O278": 0.06}}, {"eV": -0.67, "spin": "up", "filling": 1.0, "largest_shares": {"H283": 0.4, "O238": 0.07}}]}, "end": {"iao_charges": {"H283": -0.17, "Si199": 1.56, "Si215": 1.36}, "hirshfeld_spins": {"Si215": 0.57}, "localised orbitals over the valence edge of 4H-SiC": [{"eV": 1.17, "spin": "up", "filling": 1.0, "largest_shares": {"Si215": 0.49, "H283": 0.13, "O250": 0.1, "O253": 0.08}}]}}, "ends_in_HSE06": {"start": [{"atom": "H283", "bonds_angstrom": {}}, {"atom": "Si199", "bonds_angstrom": {"O274": 1.61, "O272": 1.617, "O280": 1.648, "Si215": 2.485}, "bond_angles_degrees": [91.7, 103.6, 103.9, 106.0, 106.1, 140.2]}, {"atom": "Si215", "bonds_angstrom": {"O278": 1.625, "O253": 1.627, "O250": 1.647, "Si199": 2.485}, "bond_angles_degrees": [96.5, 103.8, 103.8, 105.9, 111.0, 134.7]}], "end": [{"atom": "H283", "bonds_angstrom": {"Si199": 1.459}}, {"atom": "Si199", "bonds_angstrom": {"H283": 1.459, "O274": 1.604, "O280": 1.615, "O272": 1.618}, "bond_angles_degrees": [105.1, 107.5, 109.1, 110.2, 110.9, 113.9]}, {"atom": "Si215", "bonds_angstrom": {"O253": 1.61, "O278": 1.632, "O250": 1.638}, "bond_angles_degrees": [105.9, 107.6, 112.3]}]}, "near_atoms_in_HSE06_angstrom": {"start": {"H283": [-0.88, 0.01, 0.19], "O238": [0.18, -1.58, -1.34], "O280": [0.38, -0.01, 2.22], "O248": [1.15, 2.02, 0.46], "O226": [-0.76, 1.91, -1.28], "Si219": [-1.25, -2.05, -0.71], "Si211": [-0.34, 2.55, 0.16], "O267": [-1.12, -2.23, 0.89], "O281": [-1.19, 2.0, 1.42], "Si199": [1.94, -0.49, 1.96], "O279": [-2.37, -0.97, -1.3], "Si193": [-0.74, 1.06, 2.69], "O230": [2.75, 1.06, -1.34], "Si205": [2.45, 2.36, -0.43], "H191": [-3.51, -0.88, 0.1], "Si215": [3.29, -1.75, 0.3], "O274": [2.86, 0.78, 2.31], "O253": [3.16, -2.04, -1.3], "O272": [2.28, -1.56, 3.12], "O239": [0.16, -3.02, 3.23], "O224": [3.55, 2.72, 0.7], "Si188": [3.18, 2.36, 2.28], "O278": [4.62, -0.83, 0.41], "O250": [3.54, -3.24, 0.95], "Si169": [3.38, -2.14, -2.92], "Si197": [1.73, -2.95, 3.69], "Si200": [-5.27, -0.46, 1.43], "Si218": [3.19, -4.63, 1.71], "O227": [5.44, -1.14, 2.84]}, "top, those over 0.1 Å from the start": {"H283": [0.0, 0.0, 0.0]}, "end, those over 0.1 Å from the start": {"H283": [1.81, -0.36, 0.7], "O280": [0.11, 0.02, 2.5], "O281": [-1.3, 2.02, 1.38], "Si199": [1.67, -0.16, 2.14], "Si193": [-0.97, 1.18, 2.75], "Si215": [3.48, -2.04, 0.2], "O274": [2.54, 1.06, 2.72], "O253": [3.51, -2.25, -1.4], "O272": [2.26, -1.48, 2.87], "O224": [3.47, 2.64, 0.76], "Si188": [3.06, 2.55, 2.37], "O278": [4.51, -0.82, 0.51], "O250": [3.95, -3.45, 0.9], "Si169": [3.45, -2.19, -3.0], "Si197": [1.77, -2.84, 3.57], "Si218": [3.3, -4.69, 1.7]}}, "other_routes_in_r²SCAN": ["Its start had the H atom bonded to the stack, and not free."], "run_times": ["r²SCAN relaxation in our DFT code (282 atoms): 48 s on 16 vCPUs (AMD EPYC).", "r²SCAN single point with a search for lower states in our DFT code, 5 runs (281 to 282 atoms): 100 to 416 s each on 16 vCPUs (AMD EPYC, Intel Xeon).", "sketches of the reaction's routes from a model of springs: 4 s on 2 vCPUs (AMD EPYC).", "searches for saddles and their ends with a learned potential, and not DFT (282 atoms): 56 s on one shared H100.", "r²SCAN single point in our DFT code, 3 runs (282 atoms): 62 to 353 s each on 16 vCPUs (AMD EPYC 9R45, Intel Xeon).", "r²SCAN relaxation of a reaction's end in our DFT code, 7 runs (281 to 282 atoms): 98 to 423 s each on 16 vCPUs (AMD EPYC, Intel Xeon, Intel Xeon 6975P-C).", "r²SCAN elastic band in our DFT code (282 atoms): 3,218 s on 16 vCPUs (AMD EPYC 9755).", "HSE06 relaxation in our DFT code (282 atoms): 221 s on 16 vCPUs (AMD EPYC).", "HSE06 single point with a search for lower states in our DFT code (282 atoms): 29 s on one H200.", "HSE06 relaxation of a reaction's end in our DFT code, 2 runs (281 to 282 atoms): 14 to 22 s each on one H100.", "HSE06 relaxation of a reaction's end in our DFT code (282 atoms): 532 s on 16 vCPUs (AMD EPYC).", "HSE06 elastic band in our DFT code (282 atoms): 3,753 s on 32 vCPUs (AMD EPYC).", "HSE06 single point with a search for lower states in our DFT code, 4 runs (281 to 282 atoms): 30 to 35 s each on one H100.", "HISS single point with a search for lower states in our DFT code, 4 runs (281 to 282 atoms): 46 to 48 s each on one H100.", "HISS single point with a search for lower states in our DFT code (282 atoms): 53 s on one H200.", "RPBE single point with a search for lower states in our DFT code, 5 runs (281 to 282 atoms): 92 to 248 s each on 16 vCPUs (AMD EPYC, Intel Xeon).", "r²SCAN+rVV10 single point with a search for lower states in our DFT code, 5 runs (281 to 282 atoms): 80 to 260 s each on 16 vCPUs (AMD EPYC, AMD EPYC 9755, Intel Xeon).", "LC-ωPBE single point with a search for lower states in our DFT code, 4 runs (281 to 282 atoms): 63 to 72 s each on one H100.", "LC-ωPBE single point with a search for lower states in our DFT code (282 atoms): 68 s on one H200.", "r²SCAN displacements of hydrogen in our DFT code, 3 runs (282 atoms): 292 to 446 s each on 16 vCPUs (AMD EPYC, Intel Xeon)."]}